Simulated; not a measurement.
{"formula": "HfBe", "space_group": "Cmcm", "property": "a calculation that gave no result", "of": {"calculation": "magnetocrystalline anisotropy", "settings": {"functional": "r2SCAN", "self-consistent": false}}, "method": {"name": "magnetocrystalline anisotropy, for the crystal as relaxed in r²SCAN", "program": "dft"}, "notes": ["The remaining notes are on the crystal's structure and ground state.", "A real form can lie above another if it is made at high pressure or temperature. DFT can also misrank two forms, as r²SCAN puts rutile above anatase, and hcp Co above bcc."], "caution": "The crystal's structure or ground state is in some doubt; see the notes after the results.", "structure": {"cell": {"a": 3.317, "b": 10.032, "c": 3.729}, "sites": [["Hf", "4c", 0, 0.1503, 0.25], ["Be", "4c", 0, 0.439, 0.25]], "relaxed_in": "r²SCAN", "starting_structure": "a calculated one from the Materials Project"}, "ground_state": {"method": "r²SCAN", "program": "dft", "energy_above_hull_meV_per_atom": 45, "magnetic_order": "ferromagnetic", "kind_of_order_is_decided_in_this_method": false}, "notes_on_the_results": {"notes": ["The anisotropy is not settled, since the spins' response to spin–orbit coupling could not be solved.", "The remaining notes are on the crystal's structure and ground state.", "Another structure of this formula, one built by analogy in space group Pm-3m, lies 7 meV per atom below the crystal.", "The magnetic order is undecided, since the lowest states are too close to rank with confidence. DFT often gives a metal weak moments that the real one lacks, so this one's may not be real."]}, "run_times": {"this_calculation": ["r²SCAN single point with force-theorem magnetic anisotropy, stopped by an error (4 atoms, 576 k-points, spin-polarised): 17 s on 16 vCPUs (AMD EPYC)."]}}